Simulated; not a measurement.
{"property": "binding energies and charge levels of a defect pair", "host": "4H-SiC", "formula": "SiC", "space_group": "P6_3mc", "defect": "P on a site of C next to a vacancy of C", "symbol": "P_C–v_C", "method": "The defects' values and the gaps are calculated by DFT, and not measured. The main ones are the hybrid HSE06's, with r²SCAN's beside them where those were obtained. The program is the DFT code, a plane-wave PAW code, at 420 eV, with one mean-value k-point in each supercell. In every functional the cell is held at r²SCAN's lattice, and the host's sites and the distances between them are r²SCAN's. At each charge r²SCAN relaxed many starts in the small cell (sites, bonds made or broken, spins and random moves), and the best of those in the main cell. HSE06 then relaxed the best few at the charges that might be stable, with further starts where a carrier might settle on one atom. In the main cell the lowest states' energies add r²SCAN's change from that k-point to a 2×2×2 mesh. Charged cells have Kumagai and Oba's correction (Phys. Rev. B 89, 195205), by our own code, with the static permittivity. Band edges are the perfect crystal's in the same functional, a hybrid's from a coarse mesh plus r²SCAN's change to a fine one, and they aren't shifted to the measured gap. As a check of the size, r²SCAN's lowest structures were relaxed again in the large cell. There is no spin–orbit coupling, dispersion term or vibrational energy. Each run's spin is collinear and fixed. Open shells with no net spin were tried only on dangling bonds in a covalent crystal, or where some moments had turned over by themselves. Holes on separate anions were mostly tried only with parallel spins, so their net spin is undecided.", "known_error": "Against 60 measured levels of pairs, most of them in Si and none a deep one in an oxide, this method's HSE06 missed by 0.09 eV on average and by at most 0.42, so close levels or spins may be in the wrong order, and 14 of the 60 came out metastable or at or beyond a band's edge. Against 18 measured binding energies HSE06 missed by 0.21 eV on average and by at most 0.74, nearly always binding too strongly. Other functionals' values weren't checked against measurements. Levels in wide-gap oxides and nitrides are probably less sure, since they move with the share of exact exchange. The large cell moved about 95% of r²SCAN's levels and bindings by 0.09 eV or less, though it tends to move a layered host's further. Searching 61 defects again, with three times the random moves, found a lower state in HSE06 for 5 of them, by 0.2 to 0.5 eV, and at 7 of 183 stable charges.", "definitions": "The two parts are nearest neighbours of their kinds of site, and an interstitial lies beside its partner or on an atom beside it. A binding energy is the separate parts' energy less the pair's, so it's positive where they attract. At a fixed charge the parts share it in the cheapest way that their counted states allow, which may leave a hole (h⁺) or an electron (e⁻) to the crystal. At a given Fermi level each has its own stable charge, and electrons come and go at that level. A neutral defect is the lowest of its neutral state and its charged ones with their carriers given to the crystal, at the band's edge or self-trapped. Each charge has the lowest sites, shape and spin that were found for it, so a level may join states on unlike sites. Levels are thermodynamic. Stable charges, structures and unlabelled values are HSE06's. A level at or just beyond an edge is of a localised state, and may lie inside the real gap, above all where HSE06's is too narrow. Another functional's values are for the same charges, from its own valence band, and may lie outside its own gap. They're left out where no such state was obtained in it, or its lowest isn't counted. A state isn't counted if a carrier has over 30% of its weight spread on the far half of the atoms, so shallow, hydrogen-like levels are missing, and such a donor or acceptor shows as charged across the gap. Nor is one in which the host breaks down at an extreme charge, by joining its anions with more holes than the parts bring or by further atoms leaving their sites, though most that have a milder charge's shape do count, as do most pairs with v_O at +2. Such states weren't searched in full. A state's energy is its cell's less the perfect cell's, with its electrons exchanged at the valence band's top and no reservoir for its atoms. Its nearest atoms are in Å from its middle. An atom's moment is the spin in its share of the cell, which can be a neighbour's dangling bond's. A small v is a vacancy.", "notes_with_values_in_HSE06_unless_they_name_another_method": [], "band_gap_eV": {"HSE06": 3.14, "r2SCAN": 2.6}, "binding_energies": {"at_fixed_charge": [{"reaction": "P_C(+1) + v_C(+2) → P_C–v_C(+3)", "binding_eV": {"HSE06": -0.49, "r2SCAN": -0.5, "r2SCAN_in_the_large_cell": -0.49}}, {"reaction": "P_C(+1) + v_C(+1) → P_C–v_C(+2)", "binding_eV": {"HSE06": 0.27, "r2SCAN": 0.26, "r2SCAN_in_the_large_cell": 0.24}}, {"reaction": "P_C(+1) + v_C(0) → P_C–v_C(+1)", "binding_eV": {"HSE06": 1.04, "r2SCAN": 1.03, "r2SCAN_in_the_large_cell": 1.02}}, {"reaction": "P_C(+1) + v_C(-2) → P_C–v_C(-1)", "binding_eV": {"HSE06": 2.01, "r2SCAN": 2.0, "r2SCAN_in_the_large_cell": 1.95}}], "by_fermi_level_in_HSE06": [{"fermi_level": "the valence band's top", "reaction": "P_C(+1) + v_C(+2) → P_C–v_C(+3)", "binding_eV": {"HSE06": -0.49}}, {"fermi_level": "mid-gap", "reaction": "P_C(+1) + v_C(+2) + 2 e⁻ → P_C–v_C(+1)", "binding_eV": {"HSE06": 0.77}}, {"fermi_level": "the conduction band's bottom", "reaction": "P_C(+1) + v_C(-2) → P_C–v_C(-1)", "binding_eV": {"HSE06": 2.01}}], "between_neutral_defects_in_HSE06": {"binding_eV": {"HSE06": 1.9}, "with_their_carriers_in_the_crystal": ["P_C(+1)"]}, "further_apart_in_r2SCAN": {"charge": 1, "about": "Some pairings beyond nearest neighbours, on the nearest pair's kinds of site, each relaxed once at its spin, with no search. A negative energy means that it's bound more strongly.", "pairings": [{"sites_apart_Å": 4.35, "energy_above_the_nearest_pair_eV": {"r2SCAN": 0.98}}, {"sites_apart_Å": 4.35, "energy_above_the_nearest_pair_eV": {"r2SCAN": 0.99}}, {"sites_apart_Å": 4.36, "energy_above_the_nearest_pair_eV": {"r2SCAN": 1.04}}]}}, "stable_charges_in_HSE06": [3, 2, 1, -1], "charge_transition_levels": [{"transition": "(+3/+2)", "above_valence_band_eV": {"HSE06": 0.9, "r2SCAN": 0.45, "r2SCAN_in_the_large_cell": 0.48}, "below_conduction_band_in_HSE06_eV": 2.24}, {"transition": "(+2/+1)", "above_valence_band_eV": {"HSE06": 0.98, "r2SCAN": 0.68, "r2SCAN_in_the_large_cell": 0.65}, "below_conduction_band_in_HSE06_eV": 2.16}, {"transition": "(+1/-1)", "above_valence_band_eV": {"HSE06": 2.24, "r2SCAN": 1.81, "r2SCAN_in_the_large_cell": 1.83}, "below_conduction_band_in_HSE06_eV": 0.9}], "levels_of_metastable_charges_between": [{"transition": "(+1/0)", "above_valence_band_eV": {"HSE06": 2.28, "r2SCAN": 1.8, "r2SCAN_in_the_large_cell": 1.85}, "below_conduction_band_in_HSE06_eV": 0.86}, {"transition": "(0/-1)", "above_valence_band_eV": {"HSE06": 2.21, "r2SCAN": 1.81, "r2SCAN_in_the_large_cell": 1.81}, "below_conduction_band_in_HSE06_eV": 0.93}], "parts_alone": {"P_C": {"stable_charges_in_HSE06": [1], "charge_transition_levels": []}, "v_C": {"stable_charges_in_HSE06": [2, 1, 0, -1, -2], "charge_transition_levels": [{"transition": "(+2/+1)", "above_valence_band_eV": {"HSE06": 1.66, "r2SCAN": 1.21, "r2SCAN_in_the_large_cell": 1.21}, "below_conduction_band_in_HSE06_eV": 1.48}, {"transition": "(+1/0)", "above_valence_band_eV": {"HSE06": 1.75, "r2SCAN": 1.45, "r2SCAN_in_the_large_cell": 1.42}, "below_conduction_band_in_HSE06_eV": 1.39}, {"transition": "(0/-1)", "above_valence_band_eV": {"HSE06": 2.72, "r2SCAN": 2.23, "r2SCAN_in_the_large_cell": 2.26}, "below_conduction_band_in_HSE06_eV": 0.42}, {"transition": "(-1/-2)", "above_valence_band_eV": {"HSE06": 2.74, "r2SCAN": 2.35, "r2SCAN_in_the_large_cell": 2.34}, "below_conduction_band_in_HSE06_eV": 0.4}]}}, "states": [{"method": "HSE06, with r²SCAN's change to the finer mesh in its energy", "charge": 3, "stable_for_fermi_levels_eV": [0.0, 0.9], "net_spin_μB": 0, "structure": "One P lies on a 4-fold site of C, with 4 Si at 2.15 to 2.19 Å. A 4-fold site of C is empty, 2.98 Å from the P.", "energy_eV": {"HSE06": -252.078}, "of_which_Kumagai_Oba_correction_eV": 1.449, "nearest_atoms": ["P -0.74 1.29 -0.01", "Si 1.02 0.27 0.74", "Si 2.37 -2.18 0.70", "Si -0.98 -2.28 0.74", "Si -2.55 0.38 0.73", "Si -0.79 1.39 -2.17", "Si -0.78 3.36 0.73", "Si 0.75 -1.29 -2.23"], "next_state_found": {"method": "HSE06, with r²SCAN's change to the finer mesh in its energy", "higher_by_eV": {"HSE06": 0.11}, "net_spin_μB": 0, "structure": "One P lies on a 4-fold site of C, with 4 Si at 2.15 to 2.19 Å. A 4-fold site of C is empty, 2.99 Å from the P."}}, {"method": "HSE06, with r²SCAN's change to the finer mesh in its energy", "charge": 2, "stable_for_fermi_levels_eV": [0.9, 0.98], "net_spin_μB": 1, "structure": "One P lies on a 4-fold site of C, with 4 Si at 2.16 to 2.21 Å. A 4-fold site of C is empty, 2.92 Å from the P. Its largest moments, in μB, are 0.19 on Si, 0.19 on Si and 0.13 on Si.", "energy_eV": {"HSE06": -251.183}, "of_which_Kumagai_Oba_correction_eV": 0.669, "nearest_atoms": ["P -0.72 1.27 0.00", "Si 1.08 0.24 0.76", "Si 2.32 -2.07 0.71", "Si -0.93 -2.22 0.62", "Si 0.66 -1.30 -2.04", "Si -2.56 0.39 0.71", "Si -0.82 1.40 -2.16", "Si -0.80 3.36 0.71"], "next_state_found": {"method": "HSE06, with r²SCAN's change to the finer mesh in its energy", "higher_by_eV": {"HSE06": 0.08}, "net_spin_μB": 1, "structure": "One P lies on a 4-fold site of C, with 4 Si at 2.15 to 2.21 Å. A 4-fold site of C is empty, 2.93 Å from the P. Its largest moments, in μB, are 0.24 on Si, 0.13 on Si and 0.13 on Si."}}, {"method": "HSE06, with r²SCAN's change to the finer mesh in its energy", "charge": 1, "stable_for_fermi_levels_eV": [0.98, 2.24], "net_spin_μB": 0, "structure": "One P lies on a 4-fold site of C, with 4 Si at 2.15 to 2.25 Å. A 4-fold site of C is empty, 2.88 Å from the P. Of the host's other atoms, these have drawn together: Si–Si from 3.08 to 2.49 Å.", "energy_eV": {"HSE06": -250.2}, "of_which_Kumagai_Oba_correction_eV": 0.18, "nearest_atoms": ["P -0.73 -0.42 1.17", "Si -0.76 -0.44 -1.09", "Si 0.89 2.14 -0.45", "Si 2.30 -0.30 -0.44", "Si 0.54 0.31 -3.08", "Si 0.95 0.55 2.10", "Si -0.80 -2.43 2.03", "Si -2.50 0.53 2.03"], "next_state_found": {"method": "HSE06, with r²SCAN's change to the finer mesh in its energy", "higher_by_eV": {"HSE06": 0.15}, "net_spin_μB": 0, "structure": "One P lies on a 4-fold site of C, with 4 Si at 2.16 to 2.24 Å. A 4-fold site of C is empty, 2.85 Å from the P. Of the host's other atoms, these have drawn together: Si–Si from 3.08 to 2.49 Å."}}, {"method": "HSE06, with r²SCAN's change to the finer mesh in its energy", "charge": 0, "stable_for_fermi_levels_eV": null, "net_spin_μB": 1, "structure": "One P lies on a 4-fold site of C, with 4 Si at 2.14 to 2.26 Å. A 4-fold site of C is empty, 2.89 Å from the P. Of the host's other atoms, these have drawn together: Si–Si from 3.08 to 2.38 Å. Its largest moments, in μB, are 0.23 on Si, 0.22 on Si and 0.12 on Si.", "energy_eV": {"HSE06": -247.92}, "of_which_Kumagai_Oba_correction_eV": 0}, {"method": "HSE06, with r²SCAN's change to the finer mesh in its energy", "charge": -1, "stable_for_fermi_levels_eV": [2.24, 3.14], "net_spin_μB": 0, "structure": "One P lies on a 4-fold site of C, with 4 Si at 2.15 to 2.27 Å. A 4-fold site of C is empty, 2.88 Å from the P. Of the host's other atoms, these have drawn together: Si–Si from 3.08 to 2.30 Å, Si–Si from 3.08 to 2.48 Å and Si–Si from 3.08 to 2.43 Å.", "energy_eV": {"HSE06": -245.711}, "of_which_Kumagai_Oba_correction_eV": 0.153, "nearest_atoms": ["P 1.44 -0.02 0.01", "Si -0.72 -0.57 0.45", "Si -1.33 1.77 0.70", "Si -1.34 -0.06 -1.90", "Si -2.96 -1.01 0.71", "Si 1.64 2.01 0.68", "Si 1.64 0.02 -2.14", "Si 3.28 -0.96 0.69"], "next_state_found": {"method": "HSE06, with r²SCAN's change to the finer mesh in its energy", "higher_by_eV": {"HSE06": 0.08}, "net_spin_μB": 0, "structure": "One P lies on a 4-fold site of C, with 4 Si at 2.15 to 2.27 Å. A 4-fold site of C is empty, 2.90 Å from the P. Of the host's other atoms, these have drawn together: Si–Si from 3.08 to 2.31 Å, Si–Si from 3.08 to 2.44 Å and Si–Si from 3.08 to 2.45 Å."}}, {"method": "HSE06, with r²SCAN's change to the finer mesh in its energy", "charge": -2, "stable_for_fermi_levels_eV": null, "net_spin_μB": 1, "structure": "One P lies on a 4-fold site of C, with 4 Si at 2.14 to 2.28 Å. Of the host's other atoms, these have drawn together: Si–Si from 3.08 to 2.28 Å, Si–Si from 3.08 to 2.39 Å and Si–Si from 3.08 to 2.39 Å. Its largest moments, in μB, are 0.13 on Si.", "energy_eV": {"HSE06": -241.967}, "of_which_Kumagai_Oba_correction_eV": 0.575}], "search": {"charges_tried": [-3, -2, -1, 0, 1, 2, 3, 4, 5], "r2SCAN_relaxations_in_the_small_cell": 503, "r2SCAN_relaxations_in_the_main_cell": 108, "HSE06_relaxations": 27}, "host_crystal": {"lattice": "relaxed in r²SCAN", "primitive_cell_Å": ["3.0775 0.0000 0.0000", "-1.5388 2.6652 0.0000", "0.0000 0.0000 10.0765"], "atoms_Å": ["Si 0.0000 0.0000 10.0762", "Si 0.0000 0.0000 5.0380", "Si 0.0000 1.7768 2.5194", "Si 1.5388 0.8884 7.5577", "C 0.0000 0.0000 1.8885", "C 0.0000 0.0000 6.9268", "C 0.0000 1.7768 4.4143", "C 1.5388 0.8884 9.4526"], "static_permittivity_in_r2SCAN_xx_yy_zz": [9.7, 9.7, 10.4], "supercells": {"small": {"atoms": 96, "nearest_image_Å": 10.7}, "main": {"atoms": 160, "nearest_image_Å": 12.3, "matrix": [[0, 4, 0], [2, -1, -1], [-5, -2, 0]], "k_point": [0.188, 0.145, 0.25]}, "large": {"atoms": 320, "nearest_image_Å": 15.9}}}, "run_times": ["search of many r²SCAN relaxations, four at a time, in the small cell, 14 runs (95 to 96 atoms): 388 to 1,008 s each on 16 vCPUs (AMD EPYC).", "r²SCAN relaxation, in the main cell, 112 runs: 28 to 272 s each on 8 vCPUs (AMD EPYC, Intel Xeon).", "HSE06 band edges, in the primitive cell (8 atoms): 8 s on 32 vCPUs (AMD EPYC).", "r²SCAN band edges, in the primitive cell, 2 runs (8 atoms): 6 to 10 s each on 32 vCPUs (AMD EPYC).", "HSE06 relaxation, in the main cell, 28 runs: 5 to 13 s each on one H100.", "r²SCAN single point, in the main cell on 2×2×2 k-points, 43 runs: 29 to 102 s each on 16 vCPUs (AMD EPYC).", "r²SCAN single point, in the main cell, 17 runs: 17 to 45 s each on 8 vCPUs (AMD EPYC).", "r²SCAN relaxation, in the large cell: 31 s on 32 vCPUs (AMD EPYC).", "r²SCAN relaxation, in the large cell, 5 runs: 5 to 7 s each on one H100."]}